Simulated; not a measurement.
{"material": "amorphous B₂Ti₂O₇ on AlGaAs₂", "family": "amorphous insulators on silicon, germanium and other cubic channels", "design": {"channel": "AlGaAs2", "host": "B", "guest": "Ti", "share": 0.5, "nitrogen": 0}, "what": "one cell of amorphous B₂Ti₂O₇", "formula": "Ti20B20O70", "method": "Quenched from the melt with the learned potential PET-MAD, which also gave the vibrations, and relaxed with its cell in r²SCAN (our DFT code). The gap with vibrations is from one snapshot, so its difference from the gap at rest is noisy. A gap is at Γ. It passes over one filled level for every 20 anions, and up to as many empty ones that are spread over fewer than ten atoms. The optical permittivity is from r²SCAN in VASP.", "check_against_measurements": {"summary": "This method failed its check, against internal photoemission from one group on 12 channels and photoemission from seven groups on silicon. Between channels, a change in the insulator's conduction edge over the channel's valence edge was 0.68 eV off (root mean square), where 0.5 was allowed and predicting no change gives 0.70. A change of insulator was 0.69 eV off for electrons, against 0.64, and 0.87 for holes, against 0.92. Without silica, both were about twice as far off as predicting no change. Against internal photoemission, the conduction edges of insulators other than silica lay 0.5 eV too low on silicon, on average, and 0.5 eV too high on germanium. Barriers for holes were 0.7 eV too high on average, and Al₂O₃'s and HfO₂'s on silicon 0.9 to 2.3 eV too high. Nine of the alloy channels weren't compared, SiGe among them. The channel's gap, which the barrier for electrons subtracts, is unchecked, as are the density, the permittivity and the bonds.", "properties": {}}, "caveats": ["By our own rule, a cell is partly crystallised if its cations' strongest Bragg peak is over half a perfect crystal's. Glassy ones have 0.15 to 0.4 of it, and some lie between.", "The hybrid's gaps of these glasses can miss those of real films by about 2 eV either way. Silica's is 9.9 eV against a measured 8.9 (Afanas'ev and Stesmans, 2000)."], "quench_ps": 14.4, "partly_crystallised": false, "density_g_cm3": 2.545, "optical_permittivity_zz": 3.339, "gap_ev": {"r2scan": 3.587, "hse06": 4.832, "dielectric_dependent_pbe0": 6.105, "dielectric_dependent_pbe0_with_vibrations": 5.829}, "cations": {"B": {"anions_around": 3.05, "median_bond_angstrom": 1.367}, "Ti": {"anions_around": 4.8, "median_bond_angstrom": 1.854}}, "largest_force_left_ev_angstrom": 0.048, "structure_from_learned_potential": {"lattice_angstrom": [[11.388, 0.0, 0.0], [0.0, 11.388, 0.0], [0.0, 0.0, 11.388]], "sites_fractional": [["O", 0.5141, 0.8856, 0.1936], ["O", 0.0405, 0.2497, 0.4398], ["O", 0.8827, 0.5384, 0.6945], ["O", 0.3996, 0.9534, 0.8496], ["O", 0.5318, 0.2418, 0.6586], ["B", 0.6186, 0.1372, 0.9734], ["O", 0.1376, 0.912, 0.0334], ["O", 0.3327, 0.813, 0.0409], ["O", 0.2122, 0.475, 0.2825], ["Ti", 0.5762, 0.6214, 0.3797], ["O", 0.1768, 0.7355, 0.8652], ["B", 0.1313, 0.1784, 0.4775], ["O", 0.9222, 0.0388, 0.6147], ["O", 0.6536, 0.5927, 0.5206], ["B", 0.991, 0.6935, 0.1564], ["O", 0.1432, 0.8998, 0.2969], ["B", 0.6913, 0.3372, 0.0061], ["Ti", 0.8129, 0.5, 0.1924], ["B", 0.8955, 0.6259, 0.7776], ["Ti", 0.0525, 0.0504, 0.7684], ["B", 0.1541, 0.0175, 0.3224], ["O", 0.9646, 0.9558, 0.8674], ["O", 0.9933, 0.2013, 0.7839], ["B", 0.0362, 0.3093, 0.8135], ["O", 0.5844, 0.0582, 0.0544], ["O", 0.8391, 0.3812, 0.564], ["O", 0.8895, 0.9731, 0.1205], ["O", 0.5892, 0.6931, 0.7622], ["O", 0.9903, 0.7348, 0.0411], ["O", 0.4397, 0.5603, 0.4324], ["O", 0.4634, 0.1487, 0.2476], ["B", 0.2445, 0.3755, 0.8051], ["O", 0.315, 0.8995, 0.5009], ["O", 0.2458, 0.3247, 0.1339], ["O", 0.6948, 0.4339, 0.6945], ["O", 0.902, 0.4519, 0.0671], ["Ti", 0.1885, 0.7345, 0.0226], ["Ti", 0.982, 0.9018, 0.0125], ["Ti", 0.5727, 0.0321, 0.2098], ["O", 0.2556, 0.4506, 0.8974], ["Ti", 0.1665, 0.8508, 0.5567], ["O", 0.4224, 0.4836, 0.0269], ["O", 0.7934, 0.3218, 0.9453], ["O", 0.194, 0.0863, 0.2347], ["O", 0.6667, 0.1037, 0.869], ["Ti", 0.5296, 0.4916, 0.1495], ["O", 0.6055, 0.2548, 0.0004], ["B", 0.3899, 0.4929, 0.5287], ["Ti", 0.4387, 0.992, 0.5276], ["O", 0.1353, 0.9596, 0.6629], ["O", 0.691, 0.8946, 0.8969], ["O", 0.7589, 0.8959, 0.4701], ["O", 0.3367, 0.3235, 0.7516], ["Ti", 0.3615, 0.2332, 0.6225], ["B", 0.8088, 0.4556, 0.6535], ["O", 0.8084, 0.655, 0.8546], ["Ti", 0.3093, 0.1795, 0.1799], ["Ti", 0.4646, 0.2776, 0.3817], ["B", 0.7039, 0.995, 0.8328], ["O", 0.9036, 0.6384, 0.2105], ["O", 0.7296, 0.039, 0.24], ["O", 0.4486, 0.5232, 0.6386], ["Ti", 0.1798, 0.5556, 0.4169], ["Ti", 0.592, 0.5679, 0.6618], ["O", 0.3374, 0.099, 0.0422], ["Ti", 0.6727, 0.7374, 0.8855], ["O", 0.294, 0.2842, 0.3231], ["O", 0.5885, 0.7015, 0.0175], ["O", 0.763, 0.9859, 0.7301], ["Ti", 0.281, 0.985, 0.9547], ["B", 0.845, 0.0098, 0.2276], ["O", 0.9857, 0.3821, 0.8945], ["O", 0.6112, 0.7752, 0.3862], ["B", 0.4259, 0.9845, 0.7381], ["O", 0.011, 0.8419, 0.4933], ["O", 0.8648, 0.3992, 0.302], ["O", 0.2446, 0.5903, 0.0447], ["B", 0.809, 0.065, 0.6535], ["B", 0.2499, 0.3679, 0.2468], ["Ti", 0.9074, 0.9524, 0.4721], ["B", 0.6466, 0.8813, 0.4276], ["B", 0.3101, 0.5017, 0.9897], ["B", 0.1414, 0.7823, 0.3054], ["O", 0.6161, 0.2921, 0.4369], ["O", 0.6766, 0.4334, 0.0786], ["O", 0.179, 0.0657, 0.864], ["O", 0.2648, 0.5168, 0.5372], ["B", 0.894, 0.3846, 0.9695], ["O", 0.0317, 0.5065, 0.4524], ["O", 0.9171, 0.0135, 0.3227], ["Ti", 0.9463, 0.3778, 0.4382], ["O", 0.5677, 0.9729, 0.4211], ["O", 0.4028, 0.3648, 0.5093], ["O", 0.1828, 0.7227, 0.3994], ["O", 0.4878, 0.3846, 0.2472], ["B", 0.1133, 0.7124, 0.7646], ["O", 0.4674, 0.6396, 0.2143], ["O", 0.9983, 0.6844, 0.7806], ["O", 0.5047, 0.9294, 0.6661], ["O", 0.1022, 0.7179, 0.2065], ["Ti", 0.4725, 0.7599, 0.112], ["O", 0.1297, 0.0606, 0.4326], ["O", 0.1356, 0.3492, 0.7614], ["Ti", 0.6591, 0.2838, 0.591], ["O", 0.4188, 0.1458, 0.4727], ["O", 0.3664, 0.0728, 0.6778], ["O", 0.1647, 0.7261, 0.658], ["O", 0.6669, 0.5497, 0.2604], ["O", 0.754, 0.1578, 0.6081], ["O", 0.2077, 0.2111, 0.5599]]}, "structure_after_r2scan": {"lattice_angstrom": [[11.227, -0.121, 0.029], [-0.121, 11.479, -0.152], [0.029, -0.152, 11.613]], "sites_fractional": [["O", 0.5175, 0.8907, 0.1891], ["O", 0.0357, 0.2524, 0.4344], ["O", 0.8824, 0.5462, 0.6933], ["O", 0.3897, 0.9623, 0.8445], ["O", 0.5307, 0.2438, 0.6495], ["B", 0.6145, 0.1469, 0.9652], ["O", 0.1345, 0.9005, 0.0359], ["O", 0.3351, 0.8147, 0.0401], ["O", 0.2157, 0.4679, 0.2781], ["Ti", 0.5767, 0.6281, 0.3776], ["O", 0.1842, 0.7293, 0.8668], ["B", 0.1249, 0.1826, 0.4744], ["O", 0.9267, 0.0467, 0.6055], ["O", 0.6497, 0.6045, 0.5184], ["B", 0.9981, 0.6879, 0.1608], ["O", 0.1558, 0.8975, 0.3098], ["B", 0.6899, 0.3423, 0.0071], ["Ti", 0.8157, 0.4994, 0.1947], ["B", 0.8918, 0.6361, 0.7744], ["Ti", 0.0463, 0.036, 0.7808], ["B", 0.1534, 0.0159, 0.3269], ["O", 0.9601, 0.9327, 0.8701], ["O", 0.9774, 0.1812, 0.8064], ["B", 0.0386, 0.2811, 0.8368], ["O", 0.5958, 0.067, 0.0474], ["O", 0.8395, 0.3918, 0.5582], ["O", 0.8839, 0.9498, 0.1192], ["O", 0.5729, 0.7038, 0.7554], ["O", 0.9978, 0.7168, 0.0446], ["O", 0.4357, 0.5639, 0.4255], ["O", 0.4669, 0.1461, 0.2481], ["B", 0.2518, 0.3587, 0.8177], ["O", 0.3147, 0.9002, 0.5131], ["O", 0.2471, 0.3117, 0.136], ["O", 0.6903, 0.4431, 0.6836], ["O", 0.9078, 0.4526, 0.0705], ["Ti", 0.1914, 0.7279, 0.0214], ["Ti", 0.9782, 0.8808, 0.0117], ["Ti", 0.578, 0.0368, 0.1965], ["O", 0.2572, 0.4356, 0.9087], ["Ti", 0.1665, 0.8454, 0.5651], ["O", 0.4254, 0.4782, 0.0339], ["O", 0.7935, 0.3252, 0.9479], ["O", 0.1898, 0.0813, 0.2376], ["O", 0.6512, 0.1158, 0.8572], ["Ti", 0.5296, 0.4884, 0.1565], ["O", 0.5991, 0.2628, 0.9969], ["B", 0.3878, 0.4951, 0.5201], ["Ti", 0.4384, 0.0007, 0.5323], ["O", 0.1313, 0.9541, 0.67], ["O", 0.6769, 0.9096, 0.8777], ["O", 0.7619, 0.9014, 0.4732], ["O", 0.3426, 0.3426, 0.7425], ["Ti", 0.3563, 0.2414, 0.6191], ["B", 0.8073, 0.4648, 0.6475], ["O", 0.7984, 0.6727, 0.8407], ["Ti", 0.3092, 0.1711, 0.1833], ["Ti", 0.4653, 0.2752, 0.3812], ["B", 0.6954, 0.0104, 0.8199], ["O", 0.9078, 0.6375, 0.2168], ["O", 0.7333, 0.0346, 0.2399], ["O", 0.4451, 0.5317, 0.6281], ["Ti", 0.183, 0.5534, 0.409], ["Ti", 0.5887, 0.577, 0.657], ["O", 0.3416, 0.0888, 0.0484], ["Ti", 0.6615, 0.7536, 0.8721], ["O", 0.2936, 0.2801, 0.3226], ["O", 0.5874, 0.7163, 0.0078], ["O", 0.7699, 0.0056, 0.7282], ["Ti", 0.2793, 0.9776, 0.959], ["B", 0.8464, 0.9939, 0.2256], ["O", 0.9951, 0.3702, 0.9045], ["O", 0.6164, 0.7809, 0.3784], ["B", 0.4187, 0.0046, 0.7397], ["O", 0.0135, 0.8405, 0.4964], ["O", 0.8607, 0.3958, 0.2982], ["O", 0.2499, 0.5875, 0.0445], ["B", 0.8153, 0.0778, 0.6473], ["B", 0.251, 0.3597, 0.246], ["Ti", 0.915, 0.9533, 0.4696], ["B", 0.6487, 0.8846, 0.4302], ["B", 0.313, 0.4949, 0.995], ["B", 0.1491, 0.781, 0.3104], ["O", 0.62, 0.2879, 0.4331], ["O", 0.6784, 0.4362, 0.0831], ["O", 0.1691, 0.055, 0.8784], ["O", 0.2599, 0.5116, 0.5294], ["B", 0.8991, 0.3833, 0.9747], ["O", 0.0297, 0.5089, 0.4408], ["O", 0.9224, 0.9955, 0.3159], ["Ti", 0.9429, 0.3795, 0.4316], ["O", 0.5665, 0.9706, 0.435], ["O", 0.4069, 0.3689, 0.5038], ["O", 0.1881, 0.7192, 0.3999], ["O", 0.4878, 0.383, 0.2522], ["B", 0.117, 0.7103, 0.7682], ["O", 0.4743, 0.6416, 0.2096], ["O", 0.999, 0.6888, 0.7888], ["O", 0.5069, 0.9587, 0.6716], ["O", 0.1091, 0.7207, 0.2092], ["Ti", 0.4746, 0.7611, 0.1102], ["O", 0.1227, 0.0641, 0.4326], ["O", 0.1515, 0.2924, 0.7956], ["Ti", 0.6606, 0.2872, 0.5847], ["O", 0.4134, 0.1476, 0.4722], ["O", 0.3553, 0.0891, 0.6845], ["O", 0.1657, 0.7214, 0.6621], ["O", 0.6691, 0.5508, 0.2648], ["O", 0.7606, 0.1677, 0.6014], ["O", 0.2023, 0.2193, 0.5554]]}, "run_times": ["r²SCAN and HSE06 on the channel's crystal in our DFT code (8 atoms): 41 s on 16 vCPUs (AMD EPYC).", "melt, quench and vibrations of the glass with PET-MAD, 6 runs (110 atoms): 1,914 to 2,860 s each on 4 vCPUs (AMD EPYC).", "r²SCAN relaxation of the glass in our DFT code, 6 runs (110 atoms): 242 to 987 s each on 16 vCPUs (AMD EPYC, Intel Xeon).", "levels of the glass in our DFT code, once with HSE06 and twice with dielectric-dependent PBE0, 6 runs (110 atoms): 272 to 730 s each on 16 vCPUs (AMD EPYC, Intel Xeon).", "melt and quench of the insulator on the channel with PET-MAD, 10 runs (243 atoms): 1,064 to 1,293 s each on 16 vCPUs (AMD EPYC).", "r²SCAN relaxation of the stack in our DFT code, 10 runs (243 atoms): 284 to 983 s each on 16 vCPUs (Intel Xeon)."]}